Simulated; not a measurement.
{"formula": "Mg2In", "space_group": "P-62m", "property": "optical response and colour of a metal", "method": {"name": "r²SCAN", "program": "dft", "known_error": "In our tests on 21 metals, its reflectance near 633 nm missed the measured one by 4 percentage points in the median, but by 19 to 28 in copper, TiN and AuAl₂, and in an earlier test by 38 in VN."}, "notes": ["The spectrum is that of independent particles, without local fields or spin–orbit coupling. The free electrons' damping isn't calculated, but taken as 0.1 eV. The transitions between bands are smeared by 0.1 eV, and their lifetimes, which would smooth peaks and dips, are left out.", "A reflectance is a flat surface's at normal incidence, and the colour is that of its mirror reflection in daylight. They and ε are means over polarisations. The film is free-standing and has that mean ε, and the sunlight is AM1.5G. The sphere is far smaller than the wavelength, and a value for a range is a mean over photon energy.", "The lowest plasmon is taken as the first energy at which ε₁ rises through zero with an ε₂ under 2, or under 5 if that zero is sharp. The strongest peak of energy loss can lie far higher. Over 8 eV ε₁ often grazes zero, so the plasmon can be many eV wide, and another zero could have counted. Its energy hasn't been tested against measurement."], "structure": {"cell": {"a": 8.309, "c": 3.406}, "sites": [["Mg", "3f", 0.3693, 0, 0], ["Mg", "3g", 0.7076, 0, 0.5], ["In", "1a", 0, 0, 0], ["In", "2d", "1/3", "2/3", 0.5]], "relaxed_in": "r²SCAN", "starting_structure": "a calculated one from the Materials Project"}, "values": {"unscreened_plasma_energy_of_free_electrons_eV": 6.18, "least_unscreened_plasma_energy_over_polarisations_eV": 5.5, "polarisation_of_plasmon_and_onset": "along c", "lowest_plasmon_eV": 11.61, "interband_onset_eV": null, "reflectance_percent": {"450 nm": 83, "550 nm": 81, "633 nm": 80, "650 nm": 79}, "permittivity_at_633_nm": {"ε1": -32, "ε2": 35}, "interband_ε2": {"0.5 eV": 45, "0.75 eV": 52, "1 eV": 39, "1.25 eV": 45, "1.5 eV": 67, "2 eV": 32, "3 eV": 7.9, "5 eV": 1.3}, "plasmonic_quality_−ε1/ε2_at_633_nm": 0.92, "colour_CIELAB": {"L*": 92, "a*": 0, "b*": -1, "C*": 1}, "sunlight_absorbed_by_an_opaque_piece_percent": 22, "daylight_through_a_10_nm_film_percent": 11, "width_of_hyperbolic_range_eV": 0.0, "absorption_of_a_small_sphere_in_water_um2_per_um3": {"400 to 700 nm": 6.2, "700 to 1350 nm": 2.3}, "mean_interband_ε2_from_800_to_2500_nm": 49}, "ground_state": {"method": "r²SCAN", "program": "dft", "energy_above_hull_meV_per_atom": 0, "magnetic_order": "none"}, "notes_on_the_results": {"notes": ["The free electrons' plasma energy is 6.18 eV (5.5 across c and 7.4 along c). The plasmon is given for light polarised along c, where the crystal conducts best. With the transitions between bands, the lowest plasmon lies at 11.61 eV, where that polarisation's ε₁ rises through zero and ε₂, with the free electrons' part, is 0.09.", "Up to 8 eV, the mean ε₂ of the transitions between bands has a local peak of 68 at 1.5 eV. For light polarised along c, the ε₂ of the transitions between bands is already over 1 at 0.3 eV, the lowest energy that is looked at, so no onset is given. A clear window, in which it stays under 1 just above the plasmon, is looked for only where the plasmon lies under 5 eV.", "The absorption of a small sphere of it in water has no strong, clear peak between 0.5 and 5 eV, but rises to 125 μm² per μm³ by 5 eV. The sphere's plasmon needs ε₁ near −3.5 and a small ε₂.", "From 1.02 eV to 1.48 eV, ε₁ is negative for one polarisation and positive for another. But to count as hyperbolic it has to be larger in size than ε₂ in both, and no such range is 0.05 eV wide. Within that stretch it comes nearest at 1.24 eV, where ε is 27 + 47i across c and −32 + 43i along c."]}, "run_times": {"this_property": ["r²SCAN single point with independent-particle optics (9 atoms, 351 k-points, 58 empty bands): 48 min on 4 vCPUs (Intel Xeon)."]}}